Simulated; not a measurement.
{"formula": "Ca4EuO(BO3)3", "space_group": "Cm", "property": "electronic permittivity and Born charges", "method": {"name": "HSE06 perturbation theory, with the ions held, on the structure from r²SCAN, in its magnetic order", "program": "dft", "known_error": "In our tests of HSE06 on 15 magnetic insulators, beside four in which it gave no value or didn't finish, the electronic permittivity was typically 6% from the measured one, and no crystal's mean error was much over 10%, except in two compounds of Eu, whose values were 20 and 51% too high."}, "notes": ["The indices and the reflectance, at normal incidence, hold well below the gap and above the vibrations, and the polarisability is by Clausius and Mossotti's relation. A single permittivity is a mean over directions, and the single index and the reflectance follow from the mean electronic permittivity. The principal indices are listed lowest first, and the birefringence is their spread.", "Tensors have x along a and y in the plane of a and b, and a Born tensor is that of the atom at its site's listed position, with a row for each direction of the field. An element's sites are numbered in the structure's order.", "The structure's stability wasn't tested in HSE06.", "The remaining notes are on the crystal's structure and ground state.", "r²SCAN puts Eu's filled 4f levels too high, which narrows the gap of a compound of divalent Eu or closes it, and its volume can be 5% too small. It also binds trivalent Eu too weakly, by about 0.6 eV for each Eu atom beyond its usual error, in our test against measurement.", "Beside the open 4f shell of trivalent Ce, Eu or Yb, the gap in r²SCAN usually opens at the 4f levels, and was 4 to 8 times too narrow in our tests on five oxides.", "r²SCAN can choose the wrong magnetic order, or give one to a crystal that really has none."], "caution": "Some of these results are doubtful; see the notes after them.", "values": {"electronic_permittivity": 2.95, "refractive_index": 1.72, "principal_refractive_indices": [1.702, 1.718, 1.729], "birefringence": 0.027, "reflectance_below_the_gap": 0.07, "electronic_polarisability_Å3_per_formula_unit": 21.2, "electronic_permittivity_tensor": [[2.97, 0, 0.04], [0, 2.95, 0], [0.04, 0, 2.91]], "born_charges_e": [{"site": "Ca1", "mean": 2.42, "tensor": [[2.54, -0.16, 0.05], [-0.11, 2.33, -0.02], [0.06, -0.04, 2.4]]}, {"site": "Ca2", "mean": 2.37, "tensor": [[2.37, -0.14, 0.02], [-0.12, 2.39, -0.07], [0.01, -0.05, 2.37]]}, {"site": "Eu", "mean": 3.72, "tensor": [[3.28, 0, -0.35], [0, 3.49, 0], [-0.3, 0, 4.38]]}, {"site": "B1", "mean": 2.13, "tensor": [[2.98, 0, 0.62], [0, 2.84, 0], [0.54, 0, 0.59]]}, {"site": "B2", "mean": 1.93, "tensor": [[2.29, -0.36, 0.51], [-0.41, 2.22, 0.79], [0.52, 0.77, 1.29]]}, {"site": "O1", "mean": -2.36, "tensor": [[-2.34, 0, 0.18], [0, -1.84, 0], [0.16, 0, -2.9]]}, {"site": "O2", "mean": -2.03, "tensor": [[-2.94, 0, -0.25], [0, -1.39, 0], [-0.21, 0, -1.75]]}, {"site": "O3", "mean": -1.85, "tensor": [[-2.03, -0.21, -0.44], [-0.22, -1.74, -0.14], [-0.44, -0.14, -1.77]]}, {"site": "O4", "mean": -1.87, "tensor": [[-1.62, 0.02, -0.09], [0.03, -2.33, -0.49], [-0.08, -0.49, -1.66]]}, {"site": "O5", "mean": -1.89, "tensor": [[-1.98, 0.44, -0.15], [0.4, -2.31, 0.11], [-0.14, 0.09, -1.36]]}, {"site": "O6", "mean": -1.86, "tensor": [[-2.05, 0.26, 0], [0.27, -2.11, -0.18], [-0.03, -0.11, -1.42]]}]}, "structure": {"cell": {"a": 8.057, "b": 16.033, "c": 3.567, "beta": 101.4}, "sites": [["Ca", "4b", 0, 0.113, 0], ["Ca", "4b", 0.1246, 0.3168, 0.3321], ["Eu", "2a", 0.3587, 0, 0.6734], ["B", "2a", 0.7336, 0, 0.3737], ["B", "4b", 0.3123, 0.194, 0.7569], ["O", "2a", 0.1841, 0, 0.0874], ["O", "2a", 0.5586, 0, 0.2772], ["O", "4b", 0.1552, 0.17, 0.5595], ["O", "4b", 0.3283, 0.2687, 0.9503], ["O", "4b", 0.32, 0.4255, 0.4212], ["O", "4b", 0.4523, 0.1442, 0.756]], "relaxed_in": "r²SCAN", "starting_structure": "a calculated one from the Open Quantum Materials Database"}, "ground_state": {"method": "r²SCAN", "program": "dft", "energy_above_hull_meV_per_atom": 0, "magnetic_order": "ferromagnetic", "kind_of_order_is_decided_in_this_method": false}, "notes_on_the_results": {"notes": ["Where the gap without exact exchange is narrow or closed, as it is here, HSE06's electronic permittivity can be far off.", "The remaining notes are on the crystal's structure and ground state.", "Its Eu has a moment of about 6 μB, which marks it as trivalent, or nearly so. The real trivalent ion has no moment in its ground state, since its orbital moment, which is left out here, cancels its spin. r²SCAN also puts its one empty majority-spin 4f level at or just above the Fermi level, which closes any real gap or makes it far too narrow.", "The magnetic order is undecided, since the lowest states are too close to rank with confidence."]}, "run_times": {"this_property": ["HSE06 single point (18 atoms, 40 k-points, spin-polarised): 2.3 min on 16 vCPUs (Intel Xeon).", "HSE06 DFPT permittivity and Born charges with their ground state (18 atoms, 40 k-points, further k-points of its own for the field's response, spin-polarised): 8.3 min on 32 vCPUs (Intel Xeon).", "Together these used 5.1 vCPU-hours."]}}